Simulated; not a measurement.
{"formula": "HfNi4Ir", "space_group": "F-43m", "property": "electric field gradients and quadrupole couplings", "method": {"name": "r²SCAN", "program": "our DFT code", "known_error": "In our tests on 74 crystals, none a known magnet or with a U, 83 quadrupole couplings lay typically 10% from the measured ones, but small ones can be far off, and in four salts with nearly degenerate d orbitals Fe's Mössbauer splittings were mostly 1.6 to 3 times too large."}, "notes": ["The gradients are for atoms at rest. Vzz is the tensor's principal value of largest size. A coupling is the size of eQVzz/h, for the isotope's tabulated quadrupole moment Q (Stone, IAEA, INDC(NDS)-0833, 2021).", "Spin–orbit coupling is left out, which can move the gradients at and beside Hf and Ir. In our tests it moved some heavy elements' by next to nothing, and Bi's in Bi₂Se₃ by over half.", "The gradient at Ni is less sure than the known error says. In our repeats of gradients over 0.3 × 10²¹ V/m² that passed our other checks, our DFT code's and VASP's sizes differed by over a quarter at 17 of 48 sites of Ni and 12 of 44 of Ir, against 4% of all others.", "The gradients are those of the magnetic state, whose order, uneven filling of the orbitals or slight distortion can give a site a gradient or an asymmetry that the structure's symmetry forbids. Where it makes a site's atoms differ, the largest is given. An NQR line leaves out the hyperfine field of that order, which would split it."], "caution": "The crystal's structure or ground state is in some doubt; see the notes after the results.", "structure": {"cell": {"a": 6.681}, "sites": [["Hf", "4a", 0, 0, 0], ["Ni", "16e", 0.6235, 0.6235, 0.6235], ["Ir", "4c", 0.25, 0.25, 0.25]], "relaxed_in": "r²SCAN", "starting_structure": "a calculated one from the Alexandria database"}, "values": {"sites": {"Hf": {"Vzz_1e21_V_per_m2": 0.0}, "Ni": {"Vzz_1e21_V_per_m2": 1.39, "asymmetry": 0.0, "Vzz_axis": "along ⟨111⟩", "isotope": "61Ni", "quadrupole_coupling_size_MHz": 5.45, "highest_NQR_line_MHz": 2.72}, "Ir": {"Vzz_1e21_V_per_m2": 0.0}}}, "ground_state": {"method": "r²SCAN", "program": "our DFT code", "energy_above_hull_meV_per_atom": 1, "magnetic_order": "ferromagnetic"}, "notes_on_the_results": {"notes": ["Among the atoms of Ni, Vzz lies along 4 different directions.", "By Löwdin's projections, Ni's d orbitals hold 8.81 electrons, and dxy + dx²−y² − (dxz + dyz)/2 − dz² is +0.09, with z along the axis of Vzz. These counts move charge from anions to cations, so they compare only between sites with like neighbours, and to about 0.03 electron. A positive imbalance makes Vzz more positive, but uneven p orbitals, which aren't counted, often outweigh it.", "The remaining notes are on the crystal's structure and ground state.", "DFT often gives a metal weak moments that the real one lacks, so this one's may not be real."]}, "run_times": {"this_property": ["Our DFT code, r²SCAN single point with electric field gradients, 2 runs (6 atoms, spin-polarised): 94 s (14×14×14 k-mesh) and 2.5 min (17×17×17 k-mesh) on 4 vCPUs (AMD EPYC).", "Our DFT code, r²SCAN single point (6 atoms, 12×12×12 k-mesh, spin-polarised): 71 s on 4 vCPUs (AMD EPYC).", "Together these used 21 vCPU-minutes."]}}